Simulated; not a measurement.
{"series": "XPS lines: the dangling bonds of one stack, in a stack of Si₃N₄ on Si(111)", "what_changes": "its site. The atom with the hole differs too, as each member says", "about": "These values are gathered from the members' own records, and the series may have further members that aren't given here. A pair of members is compared in the methods that have both. The methods disagree on it if two put it in opposite orders, each by more than any stated margin, and it's otherwise too close to tell if one is within that margin. Signs are counted likewise. A percentage is null where the mean size is within the margin. Agreement between methods doesn't show that they're right.", "quantities": [{"quantity": "the change that the defect makes in an atom's N 1s binding energy, in eV, with the defect in charge −1", "methods_and_checks": ["XPS binding energies by ΔSCF in VASP 6.6.1, with plane waves to 420 eV and PAW potentials, in the screened hybrid HSE06, the meta-GGA r²SCAN and the GGA PBEsol, each self-consistent. A binding energy is the total energy with one core electron taken from one atom, less the ground state's, with the atoms held. The valence electrons relax about the hole. The hole is spherical and has no spin, and the other core electrons are frozen, so there are no multiplets, spin–orbit splittings, satellites or widths. The structures were relaxed beforehand in our DFT code's HSE06. The runs have the one k-point (¼, ¼, ¼). The electron leaves the cell, and the hole's periodic images are removed by this study's own solution of Komsa and Pasquarello's model, with the layers' calculated optical permittivities. That leaves a lone hole at its nearest interface, with the thick layer on each side going on for ever, and with any layer of under 8.5 Å between them as it is. No layer has free carriers. The defect has the lowest form that a search found near its site, from starts that were built by rule or proposed by learned potentials. It's named as it was built, and its bonds show what it became. Only a few of the added and near atoms have a hole. Most near ones were picked for a bond to an added atom or for the largest change of their potential in our DFT code, so they aren't typical. Each charge has the spin that a search for lower electronic states found in our DFT code, and keeps it with the hole. Of the charges that stayed at the defect, those given are up to three that HSE06 has lowest as the Fermi level crosses the gap of Si, with the one at its top, and the neutral one of a bare O vacancy. None under −4 was tried, and those over +4 only for some impurities and added protons. The defect's own images are removed by that model too, with static permittivities, and its cell is lined up with the clean stack at the far atoms. Each binding energy is calculated as a difference from the same line in a gas, and put on an absolute scale by the measured N 1s at 405.56 eV in NH₃ (as given in Huang, J. Chem. Theory Comput., 20, 7990, 2024). A shift uses no measured value. The valence edge of Si is its bulk's, at the layer's middle in the clean stack, in each functional's own bands, and a crystal's includes spin–orbit coupling. Its distance from this cell's last filled level is our DFT code's, with r²SCAN's for PBEsol. A measurement from the Fermi level is higher by that level's height over the edge. Against measurements, this study's HSE06 values (r²SCAN's at metals) were off on average by 0.32 eV (28.4%) in 55 shifts of atoms at interfaces or defects (with the right sign in 50 of the 51 of 0.3 eV or more), 0.33 eV (12.1%) in 16 shifts between layers (with the right sign in 16 of the 16 of 0.3 eV or more) and 0.42 eV (42% of a typical shift of 1 eV) in 38 lines counted from another element's or from a metal's Fermi level. Our marks are 25% with nine right signs in ten for each of the first two groups, and 0.5 eV for the third. By those, the first misses. Without GeO₂'s values, whose miss led us to change Ge's PAW file, the first group was 0.29 eV (26.6%) off, and the first misses. 49 more measured values have no calculated one. A measured peak's assignment to a bonding is itself often inferred, and some were measured on another shell, as Ga's and Ge's 3d. As a test of the frozen core, HSE06's shifts between gas molecules were set against all-electron ΔSCF in PySCF: N 1s was, on average over 5 shifts, 0.07 eV (2%) off. Each value is one atom's, in one small model, and atoms of one bonding differ by a few tenths of an eV in a glass. The core is frozen but for the hole."], "members": [{"member": "a dangling bond on N, backed by three Si (built at H134), 5.1 Å into the amorphous Si₃N₄ from interface 1: N133, 0.0 Å from the defect's centre, with bonds to three Si", "HSE06": -2.72, "r²SCAN": -2.69, "PBEsol": -2.5}, {"member": "a dangling bond on N, backed by two Si (built at H128), 0.8 Å into the amorphous Si₃N₄ from interface 1: N127, 0.0 Å from the defect's centre, with bonds to two Si", "HSE06": -2.81, "r²SCAN": -2.79, "PBEsol": -2.57}], "agreement": {"margin": 0.1, "all methods": {"on_each_member's_sign": {"agree": 2, "disagree": 0}, "on_each_pair's_order": {"agree": 0, "disagree": 0, "too_close_to_tell": 1}}, "r²SCAN against HSE06": {"on_each_member's_sign": {"agree": 2, "disagree": 0}, "on_each_pair's_order": {"agree": 0, "disagree": 0, "too_close_to_tell": 1}, "mean_difference": 0.025, "mean_absolute_difference_as_percent_of_the_mean_size": 0.9, "mean_absolute_difference_in_changes_between_members_as_percent_of_their_mean_size": null}, "PBEsol against HSE06": {"on_each_member's_sign": {"agree": 2, "disagree": 0}, "on_each_pair's_order": {"agree": 0, "disagree": 0, "too_close_to_tell": 1}, "mean_difference": 0.23, "mean_absolute_difference_as_percent_of_the_mean_size": 8.3, "mean_absolute_difference_in_changes_between_members_as_percent_of_their_mean_size": null}}}, {"quantity": "the change that the defect makes in an atom's Si 2p binding energy, in eV, with the defect in charge −1", "methods_and_checks": ["XPS binding energies by ΔSCF in VASP 6.6.1, with plane waves to 420 eV and PAW potentials, in the screened hybrid HSE06, the meta-GGA r²SCAN and the GGA PBEsol, each self-consistent. A binding energy is the total energy with one core electron taken from one atom, less the ground state's, with the atoms held. The valence electrons relax about the hole. The hole is spherical and has no spin, and the other core electrons are frozen, so there are no multiplets, spin–orbit splittings, satellites or widths. The structures were relaxed beforehand in our DFT code's HSE06. The runs have the one k-point (¼, ¼, ¼). The electron leaves the cell, and the hole's periodic images are removed by this study's own solution of Komsa and Pasquarello's model, with the layers' calculated optical permittivities. That leaves a lone hole at its nearest interface, with the thick layer on each side going on for ever, and with any layer of under 8.5 Å between them as it is. No layer has free carriers. The defect has the lowest form that a search found near its site, from starts that were built by rule or proposed by learned potentials. It's named as it was built, and its bonds show what it became. Only a few of the added and near atoms have a hole. Most near ones were picked for a bond to an added atom or for the largest change of their potential in our DFT code, so they aren't typical. Each charge has the spin that a search for lower electronic states found in our DFT code, and keeps it with the hole. Of the charges that stayed at the defect, those given are up to three that HSE06 has lowest as the Fermi level crosses the gap of Si, with the one at its top, and the neutral one of a bare O vacancy. None under −4 was tried, and those over +4 only for some impurities and added protons. The defect's own images are removed by that model too, with static permittivities, and its cell is lined up with the clean stack at the far atoms. Each binding energy is calculated as a difference from the same line in a gas, and put on an absolute scale by the measured Si 2p at 107.3 eV in SiH₄ (as given in Ozaki, arXiv:1607.05544, 2016). A shift uses no measured value. The valence edge of Si is its bulk's, at the layer's middle in the clean stack, in each functional's own bands, and a crystal's includes spin–orbit coupling. Its distance from this cell's last filled level is our DFT code's, with r²SCAN's for PBEsol. A measurement from the Fermi level is higher by that level's height over the edge. Against measurements, this study's HSE06 values (r²SCAN's at metals) were off on average by 0.32 eV (28.4%) in 55 shifts of atoms at interfaces or defects (with the right sign in 50 of the 51 of 0.3 eV or more), 0.33 eV (12.1%) in 16 shifts between layers (with the right sign in 16 of the 16 of 0.3 eV or more) and 0.42 eV (42% of a typical shift of 1 eV) in 38 lines counted from another element's or from a metal's Fermi level. Our marks are 25% with nine right signs in ten for each of the first two groups, and 0.5 eV for the third. By those, the first misses. Without GeO₂'s values, whose miss led us to change Ge's PAW file, the first group was 0.29 eV (26.6%) off, and the first misses. 49 more measured values have no calculated one. A measured peak's assignment to a bonding is itself often inferred, and some were measured on another shell, as Ga's and Ge's 3d. Of the shifts in the first two groups, Si's 36 were 0.20 eV (10.8%) off. As a test of the frozen core, HSE06's shifts between gas molecules were set against all-electron ΔSCF in PySCF: Si 2p was, on average over 5 shifts, 0.26 eV (12%) too large. Each value is one atom's, in one small model, and atoms of one bonding differ by a few tenths of an eV in a glass. The core is frozen but for the hole."], "members": [{"member": "a dangling bond on N, backed by three Si (built at H134), 5.1 Å into the amorphous Si₃N₄ from interface 1: Si123, 1.7 Å from the defect's centre, with bonds to three N and one H", "HSE06": -1.11, "r²SCAN": -1.08, "PBEsol": -1.0}, {"member": "a dangling bond on N, backed by two Si (built at H128), 0.8 Å into the amorphous Si₃N₄ from interface 1: Si200, 1.6 Å from the defect's centre, with bonds to four N", "HSE06": -1.15, "r²SCAN": -1.13, "PBEsol": -1.04}], "agreement": {"margin": 0.1, "all methods": {"on_each_member's_sign": {"agree": 2, "disagree": 0}, "on_each_pair's_order": {"agree": 0, "disagree": 0, "too_close_to_tell": 1}}, "r²SCAN against HSE06": {"on_each_member's_sign": {"agree": 2, "disagree": 0}, "on_each_pair's_order": {"agree": 0, "disagree": 0, "too_close_to_tell": 1}, "mean_difference": 0.025, "mean_absolute_difference_as_percent_of_the_mean_size": 2.2, "mean_absolute_difference_in_changes_between_members_as_percent_of_their_mean_size": null}, "PBEsol against HSE06": {"on_each_member's_sign": {"agree": 2, "disagree": 0}, "on_each_pair's_order": {"agree": 0, "disagree": 0, "too_close_to_tell": 1}, "mean_difference": 0.11, "mean_absolute_difference_as_percent_of_the_mean_size": 9.7, "mean_absolute_difference_in_changes_between_members_as_percent_of_their_mean_size": null}}}]}